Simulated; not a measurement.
{"material": "amorphous SiO₂/largely crystalline HfO₂ with an oxide layer of 50% Bi and 50% Rb", "family": "dipole layers between amorphous silica and largely crystalline hafnia", "design": {"dopant": "Rb", "codopant": "Bi", "share": 50}, "added_cations_1e14_per_cm2": {"Bi": 3.63, "Rb": 3.63}, "method": "Learned potentials made this structure. NEP89 quenched the two films, and PET-MAD relaxed them, and then, with every mass set to 25 u, melted the middle of the stack at 5000 K, held it at 3200 K for 4.5 ps, cooled it to 1400 K in 9 ps and then to 100 K, and relaxed it. r²SCAN at 500 eV (PAW, Γ point, dipole correction) then relaxed it for up to 12 steps, towards 0.12 eV/Å. Atoms tagged 0 stayed where the potentials put them, and those tagged 2 moved as one body. The undoped stacks' and crystalline oxides' values were calculated beforehand in the DFT code, with the same PAW files. A threshold shift is the vacuum step of a blank, which is the same stack with a layer of HfO₂, less this stack's.", "check_against_measurements": "This method missed its check: for six elements, differences between mean shifts were 0.32 V off, where 0.25 was allowed and predicting no change gives 0.44. That supports a large change's direction, and not its size. The other quantities are unchecked. No measured shift was compared for Bi. No measured shift was compared for Rb.", "limits": "There is no silicon channel, gate metal or fixed charge, and the layer was put at the interface by hand. The potentials have no explicit long-range electrostatics. PET-MAD's energies favour large dipoles more than r²SCAN's do, so it probably exaggerates differences between layers. The slab's free faces can set its gap. The melt's height is fixed by an assumed volume for each oxide, which the added thickness mostly repeats.", "note": "This is one small glass. Its step scatters from glass to glass by 0.6 to 1.2 V, depending on the layer, so only the mean of many is a prediction. A state's shares are as the DFT code divides it among the atoms, and another division would give other shares.", "zero_of_the_shifts": "The blank only adds HfO₂ to HfO₂, which should shift nothing, yet its vacuum step lies 0.26 ± 0.05 V from that of the stack with no layer, for an unknown cause. So the zero of these shifts is unsure by about that much, and those from the blank were mostly more negative than the measured ones.", "threshold_shift_of_all_cells_V": {"mean": -1.422, "standard_error": 0.084, "cells": 125, "mean_from_the_stack_with_no_layer": -1.171}, "r2SCAN": {"vacuum_step_hafnia_less_silica_eV": -0.484, "slab_gap_eV": 3.685, "highest_filled_state_shares": {"O": 0.81, "Si": 0.0, "Hf": 0.04, "Rb": 0.0, "Bi": 0.15}, "lowest_empty_state_shares": {"O": 0.46, "Si": 0.01, "Hf": 0.04, "Rb": 0.06, "Bi": 0.43}, "threshold_shift_V": -0.792, "largest_force_left_eV_per_angstrom": 0.357, "dopants": {"Bi": {"effective_coordination_number": 4.01, "oxygen_bond_angstrom": 2.21, "share_of_its_oxygens_on_Si": 0.21, "share_of_its_oxygens_on_Hf": 0.64}, "Rb": {"effective_coordination_number": 5.82, "oxygen_bond_angstrom": 2.969, "share_of_its_oxygens_on_Si": 0.62, "share_of_its_oxygens_on_Hf": 0.38}}, "Si_O_Si_bridges": 44, "oxygens_on_one_Si": 8, "O_O_bonds": 0}, "structure_from_the_learned_potentials": {"cell_angstrom": [10.5, 10.5, 30.0], "elements": "O O O O O O Si O Si Si Si O O O O O Si Si Si O O O O O O Si Si Si O O O Si O O O O Si O O O O Si O O O O Si Si O O Si Si O O Si O O O O O Si Si Si Si O O O Si O O O Si O O Hf O O Hf Hf Hf O O O Hf O O O O Hf O O O Hf O O Hf O O O O Hf O Hf O O Hf O O O O O O Hf Hf Hf O Hf Hf O O O Hf Hf O Hf O O O Hf O Hf O O O O O O O O Hf Hf O O Hf O Rb Rb Bi Bi O Rb Bi Rb O O O O O Bi O", "tags": "0100011001001011101011011001110111101000011011110111000011000001101010102222111211211221221221212221112212222111221111111222111212112121212222111111111111111111", "positions_angstrom": [[2.609, 7.785, 8.498], [7.087, 4.506, 11.618], [5.663, 5.964, 8.715], [4.306, 8.141, 6.55], [8.296, 1.01, 6.387], [8.62, 8.779, 15.818], [7.987, 0.751, 11.229], [8.242, 5.737, 7.71], [5.286, 4.387, 8.649], [9.952, 4.742, 12.077], [10.488, 8.053, 6.664], [6.395, 3.799, 7.64], [2.892, 1.832, 12.571], [2.153, 3.563, 5.93], [5.301, 3.618, 10.042], [1.153, 9.739, 9.817], [2.027, 5.822, 11.241], [8.825, 5.439, 6.224], [1.284, 8.172, 9.334], [3.838, 4.085, 7.987], [4.611, 0.882, 10.546], [6.191, 6.801, 12.247], [0.274, 1.742, 6.22], [7.528, 2.206, 10.67], [6.486, 9.291, 14.452], [6.728, 1.001, 6.717], [0.624, 3.317, 6.464], [4.884, 9.339, 14.149], [7.696, 6.76, 10.054], [9.527, 0.36, 10.877], [6.477, 1.127, 8.345], [5.714, 0.24, 9.517], [0.933, 5.403, 12.41], [6.94, 10.212, 10.498], [5.484, 2.491, 12.374], [6.797, 8.0, 7.734], [0.791, 3.6, 9.638], [1.538, 8.068, 6.146], [9.853, 0.628, 8.414], [2.889, 5.972, 6.475], [6.051, 10.086, 6.293], [4.682, 6.509, 12.965], [0.975, 1.996, 9.962], [4.785, 4.361, 5.57], [4.677, 0.087, 13.136], [2.0, 4.594, 10.153], [4.352, 1.317, 12.128], [0.195, 0.574, 9.775], [9.567, 6.902, 5.926], [10.023, 4.164, 10.54], [7.088, 9.371, 16.0], [7.41, 6.07, 11.492], [9.976, 4.324, 5.894], [4.895, 9.647, 8.615], [7.15, 6.618, 8.527], [6.222, 2.207, 5.733], [3.502, 6.082, 11.846], [1.345, 7.208, 10.646], [7.487, 4.775, 5.461], [0.604, 3.731, 8.019], [3.409, 4.463, 6.453], [5.507, 8.925, 7.296], [6.265, 3.812, 6.019], [6.338, 3.173, 11.186], [4.279, 8.04, 13.387], [0.049, 7.833, 8.316], [7.953, 0.758, 12.837], [2.859, 7.511, 6.915], [8.9, 6.047, 12.222], [9.984, 9.557, 6.315], [6.266, 8.182, 16.742], [9.77, 0.587, 6.808], [8.915, 3.627, 22.525], [1.922, 8.878, 22.532], [7.166, 10.292, 23.01], [3.666, 1.232, 24.539], [0.2, 2.287, 20.241], [3.528, 6.085, 19.282], [2.076, 8.795, 20.404], [5.417, 2.379, 24.113], [5.366, 1.963, 18.682], [7.142, 10.109, 20.801], [3.671, 8.923, 24.49], [8.805, 8.856, 20.443], [5.198, 4.721, 18.849], [1.919, 6.156, 22.722], [7.168, 6.483, 24.534], [0.208, 4.818, 20.828], [7.167, 5.042, 23.009], [1.918, 3.628, 22.528], [0.5, 10.129, 17.062], [5.42, 3.625, 22.526], [3.667, 10.291, 23.014], [7.14, 4.765, 20.787], [8.917, 8.876, 22.528], [9.838, 8.591, 17.381], [0.169, 6.483, 24.536], [5.416, 0.905, 22.725], [7.168, 1.233, 24.535], [7.011, 0.319, 16.702], [3.798, 0.802, 19.244], [8.662, 2.012, 18.537], [8.916, 2.38, 24.11], [3.669, 3.674, 24.484], [3.599, 4.777, 20.894], [1.92, 7.627, 24.114], [1.918, 0.906, 22.724], [0.167, 1.234, 24.537], [3.669, 6.481, 24.535], [3.71, 10.113, 20.924], [7.178, 7.553, 20.582], [7.131, 2.24, 20.482], [0.168, 10.293, 23.013], [3.668, 5.042, 23.008], [0.214, 5.793, 18.835], [3.364, 6.82, 17.313], [5.438, 8.649, 20.463], [7.148, 0.791, 18.835], [8.573, 9.72, 18.626], [9.071, 4.614, 18.737], [2.849, 9.498, 18.59], [5.418, 7.628, 24.11], [1.918, 2.379, 24.112], [0.167, 8.924, 24.488], [5.42, 3.374, 20.365], [3.698, 7.553, 20.798], [3.679, 2.258, 20.674], [8.918, 0.903, 22.722], [1.892, 3.351, 20.37], [5.416, 8.877, 22.525], [4.331, 8.503, 17.359], [9.473, 7.43, 19.197], [5.418, 6.154, 22.72], [0.21, 9.632, 20.792], [7.165, 8.925, 24.485], [1.188, 2.413, 15.516], [7.168, 3.676, 24.486], [5.204, 7.315, 18.931], [0.165, 3.675, 24.483], [0.167, 5.043, 23.01], [8.918, 7.628, 24.113], [8.918, 6.155, 22.722], [1.943, 4.625, 18.739], [8.932, 3.271, 20.255], [4.798, 5.507, 14.166], [4.607, 3.393, 16.344], [7.425, 6.136, 15.087], [2.042, 0.898, 14.374], [7.096, 6.026, 19.028], [0.087, 6.754, 17.007], [9.659, 8.69, 12.825], [0.358, 1.683, 17.61], [1.974, 5.548, 15.254], [9.565, 3.636, 13.162], [4.084, 9.494, 15.557], [0.183, 0.622, 13.506], [1.613, 7.099, 19.54], [5.37, 9.894, 18.805], [9.176, 1.83, 14.211], [2.276, 1.886, 18.566]]}, "structure_after_r2SCAN": {"cell_angstrom": [10.5, 10.5, 30.0], "elements": "O O O O O O Si O Si Si Si O O O O O Si Si Si O O O O O O Si Si Si O O O Si O O O O Si O O O O Si O O O O Si Si O O Si Si O O Si O O O O O Si Si Si Si O O O Si O O O Si O O Hf O O Hf Hf Hf O O O Hf O O O O Hf O O O Hf O O Hf O O O O Hf O Hf O O Hf O O O O O O Hf Hf Hf O Hf Hf O O O Hf Hf O Hf O O O Hf O Hf O O O O O O O O Hf Hf O O Hf O Rb Rb Bi Bi O Rb Bi Rb O O O O O Bi O", "tags": "0100011001001011101011011001110111101000011011110111000011000001101010102222111211211221221221212221112212222111221111111222111212112121212222111111111111111111", "positions_angstrom": [[2.609, 7.785, 8.498], [7.172, 4.464, 11.589], [5.663, 5.964, 8.715], [4.306, 8.141, 6.55], [8.296, 1.01, 6.387], [9.199, 8.192, 15.174], [7.988, 0.768, 11.234], [8.242, 5.737, 7.71], [5.286, 4.387, 8.649], [10.003, 4.67, 12.107], [10.488, 8.053, 6.664], [6.395, 3.799, 7.64], [3.002, 1.58, 12.7], [2.153, 3.563, 5.93], [5.3, 3.652, 10.052], [1.137, 9.726, 9.827], [2.041, 5.814, 11.186], [8.825, 5.439, 6.224], [1.281, 8.169, 9.328], [3.838, 4.085, 7.987], [4.646, 0.929, 10.499], [6.226, 6.765, 12.053], [0.274, 1.742, 6.22], [7.493, 2.185, 10.615], [6.963, 9.021, 13.932], [6.728, 1.001, 6.717], [0.624, 3.317, 6.464], [5.337, 9.241, 13.887], [7.793, 6.733, 10.004], [9.538, 0.416, 10.877], [6.477, 1.127, 8.345], [5.738, 0.233, 9.516], [0.994, 5.352, 12.368], [6.971, 10.198, 10.485], [5.49, 2.511, 12.371], [6.797, 8.0, 7.734], [0.813, 3.576, 9.632], [1.538, 8.068, 6.146], [9.853, 0.628, 8.414], [2.889, 5.972, 6.475], [6.051, 10.086, 6.293], [4.763, 6.456, 12.812], [1.038, 1.972, 9.925], [4.785, 4.361, 5.57], [5.048, -0.018, 12.915], [2.018, 4.592, 10.095], [4.447, 1.252, 12.121], [0.202, 0.582, 9.773], [9.567, 6.902, 5.926], [10.057, 4.081, 10.565], [7.757, 8.954, 15.391], [7.495, 6.024, 11.429], [9.976, 4.324, 5.894], [4.895, 9.647, 8.615], [7.15, 6.618, 8.527], [6.222, 2.207, 5.733], [3.515, 6.136, 11.728], [1.316, 7.19, 10.619], [7.487, 4.775, 5.461], [0.604, 3.731, 8.019], [3.409, 4.463, 6.453], [5.507, 8.925, 7.296], [6.265, 3.812, 6.019], [6.344, 3.17, 11.177], [4.462, 7.977, 13.337], [0.049, 7.833, 8.316], [7.95, 0.847, 12.835], [2.859, 7.511, 6.915], [8.963, 5.986, 12.182], [9.984, 9.557, 6.315], [6.896, 7.829, 16.164], [9.77, 0.587, 6.808], [9.841, 3.219, 21.993], [2.848, 8.47, 22.0], [8.092, 9.884, 22.478], [4.592, 0.824, 24.007], [1.123, 1.844, 19.814], [4.416, 5.688, 18.765], [2.969, 8.369, 19.91], [6.343, 1.971, 23.581], [6.291, 1.571, 18.153], [8.079, 9.711, 20.23], [4.597, 8.515, 23.958], [9.727, 8.442, 19.885], [6.098, 4.323, 18.315], [2.845, 5.748, 22.19], [8.094, 6.075, 24.002], [1.119, 4.381, 20.292], [8.093, 4.634, 22.477], [2.844, 3.22, 21.996], [1.299, 9.25, 16.109], [6.346, 3.217, 21.994], [4.593, 9.883, 22.482], [8.042, 4.367, 20.263], [9.843, 8.468, 21.996], [10.503, 7.955, 16.682], [1.095, 6.075, 24.005], [6.342, 0.497, 22.193], [8.094, 0.825, 24.003], [7.93, -0.082, 16.087], [4.726, 0.432, 18.782], [9.662, 1.548, 17.979], [9.842, 1.972, 23.578], [4.595, 3.266, 23.952], [4.515, 4.356, 20.359], [2.846, 7.219, 23.582], [2.844, 0.498, 22.192], [1.093, 0.826, 24.005], [4.595, 6.073, 24.003], [4.635, 9.687, 20.408], [8.095, 7.143, 20.045], [8.077, 1.836, 19.906], [1.094, 9.885, 22.481], [4.594, 4.634, 22.476], [1.115, 5.36, 18.318], [4.132, 6.461, 16.855], [6.352, 8.232, 19.938], [8.061, 0.384, 18.303], [9.502, 9.292, 18.039], [9.941, 4.193, 18.269], [3.623, 9.2, 18.132], [6.344, 7.22, 23.578], [2.844, 1.971, 23.58], [1.093, 8.516, 23.956], [6.356, 2.981, 19.836], [4.604, 7.146, 20.269], [4.653, 1.849, 20.218], [9.844, 0.495, 22.19], [2.838, 2.942, 19.848], [6.342, 8.469, 21.994], [5.055, 8.16, 16.918], [10.369, 6.99, 18.667], [6.344, 5.746, 22.188], [1.114, 9.25, 20.247], [8.091, 8.517, 23.953], [1.73, 1.662, 15.702], [8.094, 3.268, 23.954], [6.088, 6.916, 18.404], [1.091, 3.267, 23.952], [1.093, 4.635, 22.478], [9.844, 7.22, 23.581], [9.844, 5.747, 22.191], [2.868, 4.218, 18.213], [9.88, 2.866, 19.766], [4.901, 5.328, 13.887], [4.803, 2.892, 16.038], [7.5, 5.475, 14.778], [2.105, 0.197, 14.289], [8.011, 5.606, 18.502], [0.805, 6.147, 16.457], [9.89, 8.573, 12.452], [1.222, 0.627, 17.626], [2.327, 4.687, 14.782], [9.65, 3.609, 13.24], [4.774, 9.518, 15.388], [0.163, 0.464, 13.574], [2.48, 6.672, 19.077], [6.254, 9.498, 18.293], [9.203, 1.672, 14.304], [3.203, 1.544, 18.162]]}, "run_times": ["melt and quench of 2 cells with the learned potential PET-MAD, 64 runs (160 atoms): 1,852 to 6,949 s each on 4 vCPUs (AMD EPYC, Intel Xeon).", "r²SCAN relaxation, 125 runs (160 atoms): 99 to 931 s each on 16 vCPUs (AMD EPYC, Intel Xeon).", "HSE06 single point, 3 runs (160 atoms): 389 to 431 s each on 16 vCPUs (AMD EPYC)."]}